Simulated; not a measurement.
{"material": "amorphous Si₀.₅Ti₀.₅O₁.₂₂N₀.₅₂ on GaN", "family": "amorphous insulators on GaN and silicon carbide", "design": {"channel": "GaN", "host": "Ti", "guest": "Si", "share": 0.5, "nitrogen": 0.3}, "what": "band alignment of amorphous Si₀.₅Ti₀.₅O₁.₂₂N₀.₅₂ on GaN(0001)", "method": "The line-up is the mean of 10 stacks in r²SCAN, and the insulator's edges are the median of 6 vibrating cells in dielectric-dependent PBE0. All were quenched with the learned potential PET-MAD. The channel's edges are HSE06's, with spin–orbit coupling. The code is our DFT code, but for the channel's lattice and spin–orbit shift and the permittivity, which are VASP's. The interfaces are abrupt, with no interlayer. A stack has a gap if r²SCAN gives it over 0.3 eV at its one k-point. The others are averaged in, and the barriers are unsound if they are the majority. The optical permittivity is from r²SCAN in VASP.", "check_against_measurements": {"summary": "Barriers for holes were compared with 18 photoemission values from three groups, mostly of simple oxides on GaN. A change of insulator within one group's values was 0.63 eV off, against 1.03 eV for predicting no change, but among the metal oxides alone it was hardly better than predicting no change. Barriers for electrons failed the same check (1.6 eV off, no better than no change), and oxynitrides, the interface's own dipole and the other properties are unchecked.", "properties": {"barrier for holes": {"bar": "missed, with an error in a change of 0.63 eV, where 0.5 was allowed and predicting no change gives 1.03", "least_change_taken_as_resolved": "0.65 eV"}}, "failed": {"barrier for electrons": "an error in a change of 1.63 eV, against a bar of 0.50 and 1.60 for predicting no change"}}, "known_limit": "Against 12 measured cases on GaN and SiC, ten of this method's conduction edges were within about 0.8 eV, as often high as low. MgO's was about 3 eV too low, and that of an oxide of Al and Ti 1.5 eV too high. So a change in the barrier for electrons between insulators was no better than predicting none.", "caveats": ["By our own rule, a cell is partly crystallised if its cations' strongest Bragg peak is over half a perfect crystal's. Glassy ones have 0.15 to 0.4 of it, and some lie between.", "The hybrid's gaps of these glasses can miss those of real films by about 2 eV either way. Silica's is 9.9 eV against a measured 8.9 (Afanas'ev and Stesmans, 2000), and MgO's barriers on GaN are 2.3 eV for holes and 0.1 for electrons, against a measured 1.2 and 2.8 (Supardan and colleagues, 2019)."], "against_photoemission": "This very pair wasn't compared. In the check's SiO₂ on GaN, the barrier for holes is within 0.1 eV of the median of 2 series of measurements (whose values span 1.2 eV). In the check's TiO₂ on GaN, the insulator's conduction edge over the channel's valence edge is 0.53 eV above one group's measured value, and the barrier for holes is 0.34 eV above one group's measured value. Nitrogen moves the valence edge, and this design may miss by another amount.", "percent_of_stacks_with_a_gap": 100.0, "channel_gap_ev": 3.154, "values": {"electron_barrier_ev": 1.334, "hole_barrier_ev": 0.087, "insulator_gap_ev": 4.575, "density_g_cm3": 2.801, "optical_permittivity": 3.777}, "standard_errors_of_sampling": {"electron_barrier_ev": 0.173, "hole_barrier_ev": 0.134, "insulator_gap_ev": 0.128, "density_g_cm3": 0.069, "optical_permittivity": 0.097}, "partly_crystallised_but_counted_with_the_rest": {"stacks": "0 of 10", "cells_of_the_glass": "0 of 6"}, "definitions": "The barrier for holes is the channel's valence edge less the insulator's, and that for electrons is the insulator's conduction edge less the channel's. By our own rule, the glass's valence edge passes over one filled level for every 20 anions, which in oxides usually puts it 0.2 to 0.7 eV under the highest, and with nitrogen can put it further. Its conduction edge passes over up to as many empty levels that are spread over fewer than ten atoms.", "run_times": ["r²SCAN and HSE06 on the channel's crystal in our DFT code (4 atoms): 11 s on 16 vCPUs (Intel Xeon).", "melt, quench and vibrations of the glass with PET-MAD, 6 runs (115 atoms): 1,496 to 3,101 s each on 4 vCPUs (AMD EPYC).", "r²SCAN relaxation of the glass in our DFT code, 6 runs (115 atoms): 349 to 1,073 s each on 16 vCPUs (Intel Xeon).", "levels of the glass in our DFT code, once with HSE06 and twice with dielectric-dependent PBE0, 6 runs (115 atoms): 582 to 804 s each on 16 vCPUs (Intel Xeon).", "melt and quench of the insulator on the channel with PET-MAD, 10 runs (296 atoms): 568 to 1,846 s each on 16 vCPUs (AMD EPYC, Intel Xeon).", "r²SCAN relaxation of the stack in our DFT code, 10 runs (386 atoms): 430 to 943 s each on 16 vCPUs (Intel Xeon)."]}